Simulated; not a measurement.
{"formula": "Sn2S3", "space_group": "Pnma", "property": "band gap's change with temperature", "method": {"name": "the non-adiabatic theory of Allen, Heine and Cardona, with r²SCAN's electrons and harmonic phonons from displaced atoms in a supercell", "program": "VASP 6.6.1, with our DFT code for the Born charges and the electronic permittivity; UPET 0.3.1 for the learned potentials; phonopy 4.13.0 to test the phonons; and our own scripts for the force constants, the longest polar waves and Fröhlich's estimate", "known_error": "In our tests on tetrahedral group IV, III–V and II–VI semiconductors, 12 slopes near 300 K were typically 12% off measurement, mostly too gentle, and 15 zero-point shifts 40% off (most against the values in Miglio et al., arXiv:2011.12765), mostly too large in size, but other crystals may err far more: in LiH the method missed nearly all of the gap's measured fall from 0 to 300 K."}, "notes": ["Each shift, and each change of the cell, is from the static crystal, whose atoms are at rest. A band edge's shift is positive upward in energy. The edges' wave vectors are the ground state's, and a real or warm crystal may order its valleys otherwise. Excitons, spin–orbit coupling and the phonons' anharmonicity are left out.", "Any expansion would have been doubtful here, as the learned potential that gives it has no dispersion, which layers, chains and molecules need.", "The phonons were calculated in one supercell, of 80 atoms and with one wave vector for its electrons, and interpolated to a mesh of 8×20×6, with a correction for longer polar waves.", "A broadening of the levels by 20 meV leaves the polar phonons' part of the slope unsure by about 20%, and usually too steep.", "The vibrations are calculated without rVV10, in the cell that was relaxed with it.", "The real gap of some compounds of divalent Sn widens with warming. If this is such a crystal, even the slope's sign may be wrong. After our tests, and with our DFT code, this method gave PbTe +0.03 meV/K in all and −0.08 at a fixed lattice, against a measured +0.3 to +0.5 (quoted in arXiv:1809.02643).", "Fröhlich's binding, αħω, is what the field of the polar phonons alone would give a carrier at its band edge, and is only for comparison. Its mass is the square of the mean of √m over directions and over the edge's bands, a polar phonon's energy from the edge.", "A band edge's k is in the reciprocal vectors of the cell that is given."], "caution": "Some of these results are doubtful; see the notes after them.", "structure": {"cell": {"a": 8.974, "b": 3.758, "c": 14.084}, "sites": [["Sn", "4c", 0.0213, 0.25, 0.1682], ["Sn", "4c", 0.163, 0.25, 0.5517], ["S", "4c", 0.0199, 0.25, 0.3935], ["S", "4c", 0.1633, 0.25, 0.996], ["S", "4c", 0.2844, 0.25, 0.7122]], "relaxed_in": "r²SCAN+rVV10", "starting_structure": "a measured one from the Crystallography Open Database"}, "values": {"slope_at_300_K_meV_per_K": null, "zero_point_shift_meV": null, "shift_at_300_K_meV": null, "change_from_0_to_300_K_meV": null, "band_gap_at_300_K_in_r²SCAN+rVV10_eV": null, "by_vibrations_at_a_fixed_lattice": {"slope_at_300_K_meV_per_K": -0.48, "zero_point_shift_meV": -130, "shift_at_300_K_meV": -226}, "valence_edge_at_a_fixed_lattice": {"at": "a point near k = (0.12, 0, 0.12)", "slope_at_300_K_meV_per_K": 0.16, "zero_point_shift_meV": 52, "shift_at_300_K_meV": 88}, "conduction_edge_at_a_fixed_lattice": {"at": "the zone-boundary point k = (0, 0.5, 0.5)", "slope_at_300_K_meV_per_K": -0.31, "zero_point_shift_meV": -79, "shift_at_300_K_meV": -138}, "frohlich_coupling": {"hole": 1.4, "electron": 1.4}, "frohlich_binding_meV": {"hole": 37, "electron": 40}, "frohlich_mass_m_e": {"hole": 0.84, "electron": 0.96}, "mean_electronic_permittivity": 8.6, "mean_static_permittivity": 19.1, "mean_polar_phonon_meV": 27, "mean_phonon_meV": 23, "rms_displacement_along_one_axis_pm": {"S": {"0 K": 5.3, "300 K": 10.8}, "Sn": {"0 K": 4.3, "300 K": 11.9}}}, "measured": ["The measured band gap is 1.1 ± 0.15 eV, at an unstated temperature, by photoemission and inverse photoemission, on a single crystal, taken here to be of the form with space group Pnma (Whittles et al., Chemistry of Materials, 2016).", "A measured gap includes the effects of vibrations and of spin–orbit coupling, which usually narrow it, and an optical one is lower again by the exciton's binding. Where the gap is indirect, a value that isn't said to be direct or indirect may be the lowest direct gap."], "ground_state": {"method": "r²SCAN+rVV10", "program": "our DFT code", "energy_above_hull_meV_per_atom": 0, "band_gap_eV": 0.82, "band_gap_with_spin_orbit_eV": 0.82, "magnetic_order": "none"}, "notes_on_the_results": {"notes": ["The thermal expansion is left out, since in the learned potential PET-OMAD, which relaxes the structure in place of DFT, some modes change so steeply with strain that the approximation fails by 300 K, as it does near a soft mode or in a very anharmonic crystal.", "Taken at face value it gives a mean linear coefficient of 25.0 × 10⁻⁶/K.", "Without the expansion there are no totals, and the values at a fixed lattice aren't those of a real crystal.", "Halving that mesh moves the shifts at 0 and 300 K by 40 and 43 meV, and the slope by 0.01 meV/K, so they are rough.", "Another valley lies close to the conduction edge, and may shift differently.", "The valence edge's shift was taken 0.10 Å⁻¹ from it, at the nearest point that the sums' meshes hold, which makes it less sure.", "The conduction edge's shift was taken 0.07 Å⁻¹ from it, at the nearest point that the sums' meshes hold, which makes it less sure.", "In VASP's runs for the vibrations, the gap between the wave vectors of the ground state's edges is 0.85 eV before any shift.", "The modes that slide, turn and bend the chains are therefore rough, and so is the slope, which they feed.", "The remaining notes are on the crystal's structure and ground state.", "At its size, the gap in r²SCAN+rVV10 is typically 20 to 40% too narrow, by our tests, and can be under half the real one."]}, "run_times": {"this_property": ["Our DFT code, r²SCAN single point (20 atoms, 48 k-points): 14 s on 4 vCPUs (AMD EPYC).", "Our DFT code, r²SCAN DFPT permittivity and Born charges with their ground state (20 atoms, 48 k-points, further k-points of its own for the field's response): 86 s on 16 vCPUs (AMD EPYC).", "The learned potential PET-OMAD, relaxation, and quasi-harmonic phonons in supercells (20-atom unit cell): 3.2 min on 4 vCPUs (Intel Xeon).", "Our DFT code, r²SCAN+rVV10 single point with band energies, 3 runs (20 atoms, 48 k-points): from 8 s to 13 s (both of those: bands at 8 k-points) on 16 vCPUs (AMD EPYC), summing to 30 s."]}}